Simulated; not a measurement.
{"formula": "GdZnTl", "space_group": "P6_3/mmc", "property": "surface energy and work function", "of": {"face": "(1 0 -1 1)", "termination": "half a plane of Gd, with Zn at 0.30 Å beneath it as cut"}, "method": {"name": "r²SCAN on a slab", "program": "dft", "known_error": "In our r²SCAN tests on four faces of Fe and Ni, work functions were 0.25 to 1.0 eV too low, and Fe's mean surface energy matched measurement; other magnets' are untested."}, "notes": ["The slab was started in the crystal's magnetic order, and no other was tried at the face.", "The surface stress is rough: in our test on one face of a metal, it went from 0.8 to 1.9 N/m with the mesh and the thickness.", "The moments are sizes, for each element's outermost atoms, however deep those lie. Each is within a sphere whose radius is about 0.4 of its atom's shortest bond, so a change in that bond at the face changes the value by that alone.", "The cut leaves half of one plane on each side, and a face that ends in a whole plane can have very different values.", "The cut breaks 17.9 Gd–Zn (3.27 Å), 12.8 Gd–Tl (3.27 Å), 5.1 Zn–Tl (2.72 Å) and 2.6 Gd–Gd (3.64 Å) bonds per nm², for the two new faces together.", "The slab is bare and stoichiometric. A learned potential (PET-OMat, with Tb for Gd) chose its cut and starting positions, from which r²SCAN relaxed it, with its middle held. A reconstruction may have been missed, and no other thickness was tried.", "The values leave out spin–orbit coupling.", "The remaining notes are on the crystal's structure and ground state.", "A real form can lie above another if it is made at high pressure or temperature. DFT can also misrank two forms, as r²SCAN puts rutile above anatase, and hcp Co above bcc.", "r²SCAN can choose the wrong magnetic order in a metal."], "caution": "Some of these results are doubtful; see the notes after them.", "structure": {"cell": {"a": 4.704, "c": 7.272}, "sites": [["Gd", "2a", 0, 0, 0], ["Zn", "2c", "1/3", "2/3", 0.25], ["Tl", "2d", "1/3", "2/3", 0.75]], "relaxed_in": "r²SCAN", "starting_structure": "a calculated one from the Materials Project", "slab": {"atoms": 36, "thickness_A": 10.7, "surface_cell": {"a": 8.66, "b": 9.41, "gamma": 105.8}}}, "values": {"surface_energy_J_per_m2": 1.11, "work_function_eV": 3.28, "tensile_surface_stress_averaged_over_directions_N_per_m": 0.7, "outer_atoms_move_out_from_slab_middle_A": {"Gd": -0.23}, "moment_within_spheres_of_topmost_atoms_μB": {"Gd": 7.28}, "their_moment_within_spheres_in_the_crystal_μB": {"Gd": 7.27}}, "ground_state": {"method": "r²SCAN", "program": "dft", "energy_above_hull_meV_per_atom": 40, "magnetic_order": "ferromagnetic", "kind_of_order_is_decided_in_this_method": false}, "notes_on_the_results": {"notes": ["Relaxed in a learned potential, the crystal itself gains a little by distorting, which may have lowered this surface energy by up to 0.09 J/m².", "Another cut of this face gives 1.1 J/m², as the mean of its two sides.", "Another cut of this face gives 1.09 J/m², as the mean of its two sides.", "The remaining notes are on the crystal's structure and ground state.", "The crystal lies 40 meV per atom above another structure of this formula, one from OQMD in space group P6_3mc.", "The magnetic order is undecided, since the lowest states are too close to rank with confidence."]}, "run_times": {"this_property": ["The learned potential PET-OMat, first guess at the structure, which DFT may not use (6 atoms): 12 s on 4 vCPUs (AMD EPYC).", "The learned potential PET-OMat, screening and relaxations of candidate slabs, 3 runs (at most 96 atoms): from 53 s (1 face) to 3.8 min (13 faces) on 16 vCPUs (AMD EPYC), summing to 5.6 min.", "r²SCAN relaxation in a fixed cell, 5 runs (spin-polarised, cell with vacuum): from 41 s (18 atoms, 40 k-points, 4 steps) to 6.5 min (36 atoms, 20 k-points, 7 steps) on 16 vCPUs (AMD EPYC), summing to 14 min.", "r²SCAN single point, 7 runs (spin-polarised): from 47 s (18 atoms, 96 k-points, cell with vacuum) to 7.5 min (36 atoms, 42 k-points, cell with vacuum) on 16 vCPUs (AMD EPYC), summing to 20 min.", "r²SCAN single point, 2 runs (6 atoms, spin-polarised): 1.7 min (1,440 k-points) and 1.9 min (1,536 k-points) on 4 vCPUs (AMD EPYC).", "Together these used 11 vCPU-hours.", "These runs were for 5 cuts of its faces together."]}}